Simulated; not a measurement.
{"formula": "KSb4F13", "space_group": "I-4", "property": "refractive index and optical absorption", "method": {"name": "r²SCAN by independent particles, moved to HSE06's gap, without excitons, local fields, phonons or spin–orbit coupling", "program": "dft", "known_error": "In our tests on 54 crystals with direct gaps over 1.2 eV, it missed the refractive index measured below the gap by 3% on average, while Abbe numbers were about a quarter too high, and absorption near the edge was often only half the measured."}, "notes": ["If p, d or f levels of Sb form a band edge, spin–orbit coupling mixes them, which can brighten a weak or forbidden transition, though not one that parity forbids.", "The onsets rest on HSE06's gap, which is too narrow in such halides, and leave out excitons, which lower a real edge and so take back part of that error. In our tests on five, that gap lay from 1.5 eV under the measured edge of absorption to 0.3 above it.", "Coordinates of k are in the reciprocal axes of the conventional cell.", "The remaining notes are on the crystal's structure and ground state.", "The gap of a halide in r²SCAN is typically 25 to 35% too narrow, by our tests."], "caution": "Some of these results are doubtful; see the notes after them.", "structure": {"cell": {"a": 9.551, "c": 6.371}, "sites": [["K", "2a", 0, 0, 0], ["Sb", "8g", 0.0241, 0.2979, 0.497], ["F", "2c", 0, 0.5, 0.25], ["F", "8g", 0.0709, 0.8501, 0.6633], ["F", "8g", 0.0846, 0.3675, 0.9032], ["F", "8g", 0.0959, 0.7701, 0.2713]], "relaxed_in": "r²SCAN", "starting_structure": "a calculated one from the Materials Project"}, "values": {"refractive_index_at_long_wavelengths": 1.64, "electronic_permittivity": 2.69, "refractive_index_at_589_nm": 1.66, "refractive_index_at_589_nm_by_polarisation": {"across c": 1.65, "along c": 1.68}, "birefringence_at_long_wavelengths": 0.028, "birefringence_at_589_nm": 0.031, "abbe_number": 40, "onset_of_direct_absorption_at_1_per_μm_eV": 6.35, "onset_above_band_gap_eV": 0.23, "onset_of_direct_absorption_at_10_per_μm_eV": 6.56, "direct_absorption_at_589_nm_per_μm": 0, "efficiency_of_an_ideal_solar_cell_0.5_μm_thick_by_direct_absorption_percent": 0.0}, "ground_state": {"method": "r²SCAN", "program": "dft", "energy_above_hull_meV_per_atom": 0, "magnetic_order": "none"}, "notes_on_the_results": {"notes": ["Every transition is moved up by 0.86 eV, which makes the least direct gap 6.34 eV, as in HSE06. The band gap in HSE06 is 6.11 eV, and without phonons nothing is absorbed between the two.", "The transition across r²SCAN's least direct gap, at a point near k = (0, 0, 0.46), is weak: its Kane energy 2|p|²/m is 0.23 eV, as a mean over polarisations (0.00 across c and 0.70 along c). The first transition at that point whose mean Kane energy is 1 eV or more lies 0.30 eV higher.", "The polarisations' onsets lie close together: their spread, from where one reaches 1 per μm to where all do, is 0.05 eV.", "Up to 13 eV, the mean ε₂, smoothed, has peaks of 4.2 at 7.2 eV and 3.0 at 9.0 eV.", "Spin–orbit coupling, which is left out, narrows the least direct gap by 0.06 eV, and may move the onsets by as much."]}, "run_times": {"this_property": ["HSE06 single point with band energies (18 atoms, 3×3×3 k-mesh, bands at 6 k-points): 39 s on 16 vCPUs (AMD EPYC).", "r²SCAN single point with independent-particle optics, 2 runs (18 atoms, 48 k-points): 22 s (1 k-point for the optics, 37 empty bands) and 7.8 min (60 empty bands) on 4 vCPUs (AMD EPYC).", "Together these used 43 vCPU-minutes."]}}